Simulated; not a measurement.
{"material": "amorphous Nb₀.₈Zr₀.₂O₂.₄ on GaN", "family": "amorphous insulators on GaN and silicon carbide", "design": {"channel": "GaN", "host": "Nb", "guest": "Zr", "share": 0.2, "nitrogen": 0}, "what": "one cell of amorphous Nb₀.₈Zr₀.₂O₂.₄", "formula": "Nb24Zr6O72", "method": "Quenched from the melt with the learned potential PET-MAD, which also gave the vibrations, and relaxed with its cell in r²SCAN (our DFT code). The gap with vibrations is from one snapshot, so its difference from the gap at rest is noisy. A gap is at Γ. It passes over one filled level for every 20 anions, and up to as many empty ones that are spread over fewer than ten atoms. Our DFT code is version 0.2.0, and VASP is version 6.6.1, in our patched build r10. PET-MAD gives forces in two ways, as the gradient of its energy and by a quicker direct prediction, which needn't agree with it. This cell was quenched with the gradient, and the glasses in the method's own check against measurements with the direct forces. The optical permittivity is from r²SCAN in VASP.", "check_against_measurements": {"summary": "Barriers for holes were compared with 18 photoemission values from three groups, mostly of simple oxides on GaN. A change of insulator within one group's values was 0.63 eV off, against 1.03 eV for predicting no change, but among the metal oxides alone it was hardly better than predicting no change. Barriers for electrons failed the same check (1.6 eV off, no better than no change), and oxynitrides, the interface's own dipole and the other properties are unchecked.", "properties": {"barrier for holes": {"bar": "missed, with an error in a change of 0.63 eV, where 0.5 was allowed and predicting no change gives 1.03", "least_change_taken_as_resolved": "0.65 eV"}}, "failed": {"barrier for electrons": "an error in a change of 1.63 eV, against a bar of 0.50 and 1.60 for predicting no change"}}, "known_limit": "Against 12 measured cases on GaN and SiC, ten of this method's conduction edges were within about 0.8 eV, as often high as low. MgO's was about 3 eV too low, and that of an oxide of Al and Ti 1.5 eV too high. So a change in the barrier for electrons between insulators was no better than predicting none.", "caveats": ["By our own rule, a cell is partly crystallised if its cations' strongest Bragg peak is over half a perfect crystal's. Glassy ones have 0.15 to 0.4 of it, and some lie between.", "The hybrid's gaps of these glasses can miss those of real films by about 2 eV either way. Silica's is 9.9 eV against a measured 8.9 (Afanas'ev and Stesmans, 2000), and MgO's barriers on GaN are 2.3 eV for holes and 0.1 for electrons, against a measured 1.2 and 2.8 (Supardan and colleagues, 2019)."], "quench_ps": 13.8, "partly_crystallised": false, "density_g_cm3": 3.96, "optical_permittivity_zz": 4.052, "gap_ev": {"r2scan": 3.527, "hse06": 4.557, "dielectric_dependent_pbe0": 5.292, "dielectric_dependent_pbe0_with_vibrations": 5.001}, "cations": {"Nb": {"anions_around": 5.25, "median_bond_angstrom": 1.935}, "Zr": {"anions_around": 6.0, "median_bond_angstrom": 2.11}}, "largest_force_left_ev_angstrom": 0.054, "structure_from_learned_potential": {"lattice_angstrom": [[11.822, 0.0, 0.0], [0.0, 11.822, 0.0], [0.0, 0.0, 11.822]], "sites_fractional": [["O", 0.0491, 0.3616, 0.8003], ["Nb", 0.6997, 0.9162, 0.2365], ["Nb", 0.9641, 0.1008, 0.4083], ["O", 0.3129, 0.2406, 0.7511], ["Nb", 0.5137, 0.7844, 0.0128], ["O", 0.0913, 0.3552, 0.1654], ["O", 0.6119, 0.1607, 0.2947], ["Nb", 0.4528, 0.3269, 0.4781], ["O", 0.6314, 0.958, 0.3778], ["O", 0.8202, 0.4107, 0.9112], ["Nb", 0.7939, 0.8141, 0.665], ["O", 0.6515, 0.489, 0.1996], ["O", 0.6974, 0.6876, 0.5952], ["O", 0.7316, 0.1294, 0.9632], ["O", 0.303, 0.8138, 0.2745], ["Nb", 0.5455, 0.6012, 0.2744], ["O", 0.3711, 0.2002, 0.5169], ["O", 0.4688, 0.699, 0.5996], ["Nb", 0.2026, 0.3662, 0.7714], ["O", 0.4434, 0.3003, 0.3197], ["O", 0.8962, 0.523, 0.7519], ["Nb", 0.6524, 0.1137, 0.4467], ["O", 0.6172, 0.2781, 0.4632], ["O", 0.1143, 0.7801, 0.3814], ["O", 0.7517, 0.8903, 0.5348], ["O", 0.7862, 0.3476, 0.3161], ["O", 0.0216, 0.7577, 0.1614], ["O", 0.729, 0.3295, 0.7157], ["O", 0.2274, 0.337, 0.9329], ["O", 0.2511, 0.512, 0.7398], ["Nb", 0.5823, 0.6723, 0.7257], ["O", 0.0573, 0.2172, 0.4436], ["Zr", 0.877, 0.1354, 0.0764], ["O", 0.1573, 0.824, 0.6163], ["O", 0.0501, 0.5322, 0.5533], ["O", 0.9439, 0.185, 0.2463], ["O", 0.7815, 0.0307, 0.1718], ["Zr", 0.3478, 0.5777, 0.6124], ["O", 0.5192, 0.1121, 0.7905], ["Nb", 0.9691, 0.8078, 0.2997], ["O", 0.4841, 0.523, 0.7098], ["O", 0.0158, 0.0122, 0.5346], ["O", 0.5205, 0.6634, 0.1292], ["O", 0.9321, 0.6463, 0.9698], ["O", 0.2356, 0.6439, 0.49], ["Zr", 0.456, 0.1809, 0.186], ["Nb", 0.9388, 0.0446, 0.8152], ["O", 0.9189, 0.3358, 0.6029], ["O", 0.9283, 0.0072, 0.9638], ["Nb", 0.8845, 0.3657, 0.768], ["Nb", 0.0318, 0.6021, 0.096], ["O", 0.5015, 0.308, 0.6505], ["Nb", 0.0419, 0.3763, 0.5223], ["O", 0.52, 0.7021, 0.8699], ["O", 0.602, 0.8385, 0.6893], ["Nb", 0.1581, 0.9749, 0.6093], ["O", 0.295, 0.2093, 0.1354], ["O", 0.7077, 0.5688, 0.9962], ["Zr", 0.0509, 0.6987, 0.5294], ["O", 0.5977, 0.7178, 0.3619], ["O", 0.1401, 0.5532, 0.0131], ["O", 0.7538, 0.7272, 0.8103], ["O", 0.3784, 0.8328, 0.0177], ["O", 0.9794, 0.9671, 0.3125], ["Zr", 0.592, 0.8195, 0.514], ["Nb", 0.5951, 0.0642, 0.9257], ["O", 0.9027, 0.1943, 0.8065], ["O", 0.5611, 0.4684, 0.3857], ["Nb", 0.9342, 0.355, 0.2363], ["O", 0.1457, 0.5944, 0.2434], ["Nb", 0.168, 0.2681, 0.0633], ["Nb", 0.6312, 0.3469, 0.2974], ["O", 0.4339, 0.885, 0.4698], ["Nb", 0.5926, 0.396, 0.7567], ["Nb", 0.3365, 0.94, 0.3669], ["Nb", 0.8133, 0.5936, 0.8803], ["O", 0.3865, 0.596, 0.3061], ["O", 0.2186, 0.9989, 0.4516], ["O", 0.6744, 0.5378, 0.7711], ["O", 0.6008, 0.9101, 0.9304], ["Nb", 0.245, 0.6711, 0.3287], ["O", 0.0525, 0.1707, 0.0315], ["O", 0.807, 0.8052, 0.2493], ["Zr", 0.694, 0.4041, 0.0391], ["O", 0.5819, 0.362, 0.9086], ["O", 0.4992, 0.101, 0.0412], ["O", 0.9232, 0.496, 0.156], ["O", 0.8286, 0.9557, 0.7468], ["Nb", 0.4128, 0.1474, 0.6731], ["O", 0.3086, 0.0272, 0.6612], ["O", 0.5589, 0.0824, 0.5644], ["O", 0.5882, 0.8741, 0.1428], ["O", 0.1673, 0.334, 0.6108], ["O", 0.5825, 0.3023, 0.1412], ["O", 0.9995, 0.4119, 0.3664], ["O", 0.9388, 0.7592, 0.6452], ["O", 0.0853, 0.0202, 0.7507], ["O", 0.3616, 0.45, 0.5103], ["O", 0.814, 0.1223, 0.4594], ["O", 0.8266, 0.2987, 0.0985], ["O", 0.4058, 0.0465, 0.2788], ["O", 0.9221, 0.7121, 0.4174]]}, "structure_after_r2scan": {"lattice_angstrom": [[11.773, -0.183, -0.056], [-0.183, 11.891, 0.019], [-0.056, 0.019, 11.773]], "sites_fractional": [["O", 0.0491, 0.3594, 0.8022], ["Nb", 0.695, 0.9036, 0.2444], ["Nb", 0.9596, 0.0977, 0.4119], ["O", 0.3129, 0.2411, 0.7547], ["Nb", 0.515, 0.7776, 0.006], ["O", 0.0919, 0.3536, 0.1671], ["O", 0.6102, 0.1723, 0.2918], ["Nb", 0.4476, 0.329, 0.4766], ["O", 0.6271, 0.9658, 0.3804], ["O", 0.8233, 0.409, 0.9127], ["Nb", 0.7998, 0.8151, 0.6572], ["O", 0.6576, 0.4954, 0.2003], ["O", 0.6963, 0.6821, 0.5903], ["O", 0.7241, 0.1315, 0.9708], ["O", 0.3048, 0.8223, 0.2742], ["Nb", 0.5505, 0.6068, 0.271], ["O", 0.3639, 0.2016, 0.5165], ["O", 0.4712, 0.6983, 0.595], ["Nb", 0.2049, 0.3635, 0.7746], ["O", 0.4379, 0.3045, 0.3184], ["O", 0.9002, 0.5192, 0.7494], ["Nb", 0.6473, 0.1221, 0.4437], ["O", 0.6125, 0.2874, 0.4626], ["O", 0.1188, 0.7829, 0.3828], ["O", 0.7622, 0.876, 0.518], ["O", 0.7853, 0.3516, 0.3184], ["O", 0.0268, 0.7589, 0.1601], ["O", 0.727, 0.3246, 0.7181], ["O", 0.2248, 0.3358, 0.9372], ["O", 0.2574, 0.5086, 0.7435], ["Nb", 0.5902, 0.6657, 0.7182], ["O", 0.0538, 0.2148, 0.4473], ["Zr", 0.8677, 0.1316, 0.0833], ["O", 0.1543, 0.8239, 0.6196], ["O", 0.057, 0.5293, 0.5564], ["O", 0.94, 0.1858, 0.2498], ["O", 0.7725, 0.0257, 0.1834], ["Zr", 0.3478, 0.5771, 0.6118], ["O", 0.518, 0.1177, 0.7919], ["Nb", 0.9719, 0.8064, 0.2977], ["O", 0.4895, 0.5206, 0.702], ["O", 0.0111, 0.0111, 0.5401], ["O", 0.5236, 0.6563, 0.1225], ["O", 0.9408, 0.6444, 0.966], ["O", 0.2401, 0.6474, 0.4898], ["Zr", 0.452, 0.1841, 0.1868], ["Nb", 0.9384, 0.0442, 0.8209], ["O", 0.9175, 0.3341, 0.6041], ["O", 0.9144, 0.0048, 0.9684], ["Nb", 0.8855, 0.3619, 0.7708], ["Nb", 0.038, 0.603, 0.0961], ["O", 0.499, 0.3081, 0.648], ["Nb", 0.0424, 0.3747, 0.5246], ["O", 0.5285, 0.7008, 0.8615], ["O", 0.6142, 0.8391, 0.6822], ["Nb", 0.1533, 0.974, 0.6149], ["O", 0.2885, 0.2041, 0.1383], ["O", 0.7131, 0.5684, 0.9917], ["Zr", 0.0536, 0.6951, 0.5277], ["O", 0.6056, 0.7328, 0.3492], ["O", 0.1473, 0.5561, 0.0164], ["O", 0.7616, 0.7232, 0.8032], ["O", 0.377, 0.8141, 0.0084], ["O", 0.9799, 0.966, 0.3161], ["Zr", 0.5905, 0.822, 0.5125], ["Nb", 0.5868, 0.0659, 0.9293], ["O", 0.9002, 0.1911, 0.8082], ["O", 0.559, 0.4766, 0.3825], ["Nb", 0.9336, 0.3541, 0.2363], ["O", 0.149, 0.5978, 0.244], ["Nb", 0.1632, 0.2645, 0.0662], ["Nb", 0.6303, 0.3554, 0.2976], ["O", 0.4315, 0.8876, 0.4751], ["Nb", 0.5938, 0.3931, 0.7561], ["Nb", 0.3332, 0.9453, 0.3735], ["Nb", 0.8205, 0.5927, 0.8749], ["O", 0.3917, 0.6073, 0.3063], ["O", 0.2147, 0.0002, 0.4573], ["O", 0.6792, 0.5335, 0.7679], ["O", 0.5929, 0.9135, 0.9282], ["Nb", 0.2499, 0.6776, 0.3285], ["O", 0.0427, 0.1693, 0.0328], ["O", 0.8112, 0.8033, 0.2454], ["Zr", 0.6963, 0.4067, 0.0399], ["O", 0.5819, 0.3619, 0.9089], ["O", 0.4905, 0.0988, 0.0448], ["O", 0.9271, 0.4937, 0.153], ["O", 0.835, 0.9544, 0.7392], ["Nb", 0.4106, 0.1507, 0.6734], ["O", 0.3061, 0.029, 0.6652], ["O", 0.5552, 0.0904, 0.5629], ["O", 0.5876, 0.8681, 0.1406], ["O", 0.1669, 0.3307, 0.6144], ["O", 0.576, 0.3122, 0.1411], ["O", 0.0024, 0.4091, 0.3676], ["O", 0.9399, 0.7532, 0.6408], ["O", 0.0846, 0.0198, 0.7585], ["O", 0.3582, 0.4505, 0.5084], ["O", 0.8093, 0.1232, 0.4604], ["O", 0.8232, 0.2967, 0.1027], ["O", 0.4063, 0.0551, 0.2906], ["O", 0.9269, 0.7033, 0.4115]]}, "run_times": ["r²SCAN and HSE06 on the channel's crystal in our DFT code (4 atoms): 11 s on 16 vCPUs (Intel Xeon).", "melt and quench of the insulator on the channel with PET-MAD, 10 runs (279 atoms): 757 to 2,147 s each on 16 vCPUs (AMD EPYC, Intel Xeon).", "r²SCAN relaxation of the stack in our DFT code, 10 runs (369 atoms): 416 to 906 s each on 16 vCPUs (AMD EPYC, Intel Xeon).", "melt, quench and vibrations of the glass with PET-MAD, on its energy's gradient, 6 runs (102 atoms): 3,390 to 3,576 s each on 4 vCPUs (AMD EPYC).", "r²SCAN relaxation of the glass in our DFT code, 6 runs (102 atoms): 230 to 546 s each on 16 vCPUs (AMD EPYC, Intel Xeon).", "levels of the glass in our DFT code, once with HSE06 and twice with dielectric-dependent PBE0, 6 runs (102 atoms): 256 to 378 s each on 16 vCPUs (AMD EPYC, Intel Xeon)."]}